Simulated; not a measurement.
{"formula": "InAlSb2", "space_group": "P-4m2", "property": "point defect", "of": {"defect": "Sn on In's site"}, "method": {"name": "HSE06 supercell at one k-point, with the atoms held where r²SCAN+rVV10 left them after a search in PBEsol, and corrected for its size", "program": "VASP 6.6.1, with our DFT code for the band gap and the permittivities, and pydefect 0.10.1 for the correction", "known_error": "Twenty donors' levels were 0.13 eV from measured ones on average, but the eight deeper than 0.1 eV were 0.3 off and the worst 1.2."}, "notes": ["Charges from +1 to −1 were calculated, in a supercell of 48 atoms whose images lie 11.8 Å apart. There, at one mean-value k-point, away from Γ, VASP relaxed twelve defect structures with PBEsol, and then, with r²SCAN+rVV10, the best at each charge that the defect held. A relaxation stops, often at its first step in the second functional, once it is predicted to gain under 4 meV more in the first or 8 meV in the second, and that gain is counted. One that runs out of steps may have up to 50 meV left. The size correction (after Kumagai and Oba) uses a static permittivity of 13.5 to 13.8 by axis.", "Only the nearest neighbours are listed, so longer bonds may be left out.", "The remaining notes are on the crystal's structure and ground state.", "Without spin–orbit coupling, a narrow gap in r²SCAN+rVV10 of a compound of Sb, Te, Hg or Tl can be too wide as well as too narrow.", "With spin–orbit coupling a gap in r²SCAN+rVV10 is usually too narrow, so it needn't be nearer the real one than the gap without."], "structure": {"cell": {"a": 4.476, "c": 6.34}, "sites": [["In", "1a", 0, 0, 0], ["Al", "1c", 0.5, 0.5, 0.5], ["Sb", "2g", 0, 0.5, 0.2669]], "relaxed_in": "r²SCAN+rVV10", "starting_structure": "a calculated one from the Materials Project"}, "values": {"host_band_gap_eV": 1.26, "stable_charges": [1, 0], "further_charges_may_be_stable": true, "transition_levels": [{"charges": "+1/0", "above_valence_band_eV": 1.25, "below_conduction_band_eV": 0.01}]}, "ground_state": {"method": "r²SCAN+rVV10", "program": "our DFT code", "energy_above_hull_meV_per_atom": 8, "magnetic_order": "none"}, "notes_on_the_results": {"notes": ["VASP then ran HSE06 on four of the defect's structures and on the perfect cell, with the atoms held. Those are the states that were stable in r²SCAN or might become so, and the hybrid hasn't tested any other charge. The valence-band top is the perfect cell's highest level, moved by r²SCAN's step from its k-point to the true top, and the gap of 1.3 eV is HSE06's by our DFT code. These values leave out spin–orbit coupling, which narrows the ground state's gap by 0.22 eV.", "As the Fermi level rises through the gap, the defect's charge goes from +1 to 0. (+1/0) lies 1.25 eV above the valence-band top and 0.01 eV below the conduction-band bottom. No negative state was found to be stable in the gap (but no starting structure put a second electron into the first one's distortion).", "Counting from the valence-band top, the study from r²SCAN+rVV10's energies, in the same gap, has (+1/0) at 1.07 eV. That study's energy at a charge of 0 isn't plain r²SCAN's, whose self-interaction tends to spread a carrier. The trapped electron's energy is taken from its orbital, as calculated in the same structure without that carrier. Not all of that study's levels are settled.", "At a charge of +1, it has 4 Sb at 2.82 Å, where In had 4 Sb at 2.81 Å. At a charge of 0, with one unpaired electron and 57% of the atoms' spin on one Sn and three Sb, it has 4 Sb at 2.86 Å, where In had 4 Sb at 2.81 Å.", "The remaining notes are on the crystal's structure and ground state.", "The crystal lies 8 meV per atom above another structure of this formula, one from Alexandria in space group I-42d."]}, "run_times": {"this_property": ["Our DFT code, r²SCAN single point, 2 runs (4 atoms): 3 s (294 k-points) and 6 s (72 k-points) on 4 vCPUs.", "Our DFT code, r²SCAN single point with band energies, 3 runs (4 atoms): from 4 s (245 k-points, bands at 4 k-points) to 13 s (72 k-points, bands at 66 k-points) on 4 vCPUs (Intel Xeon), summing to 27 s.", "Our DFT code, HSE06 single point with band energies (4 atoms, 108 k-points, bands at 2 k-points): 17 s on 16 vCPUs (AMD EPYC).", "Our DFT code, r²SCAN DFPT Γ-point phonons, permittivity and Born charges with their ground state (4 atoms, 245 k-points, further k-points of its own for the field's response): 78 s on 4 vCPUs (Intel Xeon Platinum 8488C).", "pydefect, finite-size charge corrections, 16 runs: 2 to 3 s each on 4 vCPUs (AMD EPYC), summing to 34 s.", "Its runs, timed or not, include those on the perfect crystal, and the semilocal search for the defect's structures."]}}